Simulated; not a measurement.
{"formula": "SrAg2GeS4", "space_group": "Pmn2_1", "property": "refractive index and optical absorption", "method": {"name": "r²SCAN+rVV10 by independent particles, moved to HSE06's gap, without excitons, local fields, phonons or spin–orbit coupling", "program": "dft", "known_error": "In our tests on 54 crystals with direct gaps over 1.2 eV, it missed the refractive index measured below the gap by 3% on average, while Abbe numbers were about a quarter too high, and absorption near the edge was often only half the measured."}, "notes": ["The onsets share the error of HSE06's gap. In our tests on 80 compounds of Cu or Ag, HSE06 missed the measured gap by 0.35 eV on average, and was usually too narrow.", "The remaining notes are on the crystal's structure and ground state.", "r²SCAN+rVV10 puts Cu's and Ag's filled d levels too high, so such a compound's gap is typically 0.6 to 1.1 eV too narrow, and can close."], "caution": "The crystal's structure or ground state is in some doubt; see the notes after the results.", "structure": {"cell": {"a": 9.38, "b": 6.317, "c": 6.338}, "sites": [["Ag", "4b", 0.251, 0.2232, 0], ["Sr", "2a", 0, 0.2456, 0.4689], ["Ge", "2a", 0, 0.6892, 0.0132], ["S", "2a", 0, 0.3467, 0.9382], ["S", "2a", 0, 0.7218, 0.3636], ["S", "4b", 0.1964, 0.8314, 0.8893]], "relaxed_in": "r²SCAN+rVV10", "starting_structure": "a calculated one from the Alexandria database"}, "values": {"refractive_index_at_long_wavelengths": 2.38, "electronic_permittivity": 5.66, "refractive_index_at_589_nm": 2.53, "refractive_index_at_589_nm_by_polarisation": {"along a": 2.59, "along b": 2.47, "along c": 2.52}, "birefringence_at_long_wavelengths": 0.113, "birefringence_at_589_nm": 0.12, "abbe_number": null, "onset_of_direct_absorption_at_1_per_μm_eV": 2.83, "onset_above_band_gap_eV": 0.5, "onset_of_direct_absorption_at_10_per_μm_eV": 3.46, "direct_absorption_at_589_nm_per_μm": 0, "efficiency_of_an_ideal_solar_cell_0.5_μm_thick_by_direct_absorption_percent": 5.6}, "ground_state": {"method": "r²SCAN+rVV10", "program": "dft", "energy_above_hull_meV_per_atom": 52, "magnetic_order": "none"}, "notes_on_the_results": {"notes": ["Every transition is moved up by 0.67 eV, which makes the least direct gap 2.72 eV, as in HSE06. The band gap in HSE06 is 2.33 eV, and without phonons nothing is absorbed between the two.", "The transition across r²SCAN+rVV10's least direct gap, at Γ, is allowed: its Kane energy 2|p|²/m is 2.11 eV, as a mean over polarisations (0.00 along a, 0.00 along b and 6.3 along c). Another strong transition lies only 0.13 eV higher, and isn't counted.", "Some polarisation reaches 1 per μm at 2.74 eV, and at 3.13 eV all of them do, a spread of 0.39 eV. By axis, it is first reached at 3.13 eV along a, 2.87 eV along b and 2.74 eV along c.", "Up to 10 eV, the mean ε₂, smoothed by 0.1 eV, has peaks of 7.2 at 5.2 eV and 6.9 at 7.0 eV.", "The mean index rises by 0.1397 from 656 to 486 nm, for an Abbe number of 10.9, which doesn't count, since the crystal absorbs at or near those wavelengths.", "Sunlight (AM1.5G) offers 8.5 mA/cm² above the band gap of 2.33 eV, of which a film 500 nm thick on a mirror, with no reflection at its front, absorbs 3.0 by direct transitions. With only the radiative loss of a perfect absorber with that gap, a film's efficiency would be 5.6%. With so indirect a gap a real film also absorbs with a phonon's help, as silicon does, and could be far more efficient.", "The remaining notes are on the crystal's structure and ground state.", "The crystal lies 52 meV per atom above another structure of this formula, one from OQMD in space group I222."]}, "run_times": {"this_property": ["HSE06 single point with band energies (16 atoms, 24 k-points, bands at 4 k-points): 23 s on 16 vCPUs (AMD EPYC).", "r²SCAN+rVV10 single point with independent-particle optics (16 atoms, 75 k-points, 166 bands, k·p interpolation between the k-points): 2.1 min on 4 vCPUs (Intel Xeon).", "r²SCAN+rVV10 single point with independent-particle optics (16 atoms, 75 k-points, 1 k-point for the optics, 38 empty bands): 68 s on 4 vCPUs (Intel Xeon).", "Together these used 19 vCPU-minutes."]}}